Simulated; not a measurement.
{"formula": "HfAu", "space_group": "P4/nmm", "property": "surface energy and work function", "of": {"face": "(1 0 0)", "termination": "half a plane of HfAu, with HfAu at 1.75 Å beneath it as cut"}, "method": {"name": "r²SCAN on a slab", "program": "dft", "known_error": "In our r²SCAN tests, work functions were 0.2 eV too low on average and up to 0.7 (37 faces of 16 crystals), and five elements' mean surface energies within 21% of measurement; compounds' are untested."}, "notes": ["The surface stress is rough: in our test on one face of a metal, it went from 0.8 to 1.9 N/m with the mesh and the thickness.", "The cut leaves half of one plane on each side, and a face that ends in a whole plane can have very different values.", "The cut breaks 22.6 Hf–Au (2.85 to 3.03 Å), 18.1 Hf–Hf (3.10 to 3.49 Å) and 9.1 Au–Au (2.95 Å) bonds per nm², for the two new faces together.", "The slab is bare and stoichiometric. A learned potential (PET-OMat) chose its cut and starting positions, from which r²SCAN relaxed it. A reconstruction may have been missed, and no other thickness was tried.", "The values leave out spin–orbit coupling."], "structure": {"origin_choice": 2, "cell": {"a": 3.491, "c": 6.33}, "sites": [["Hf", "2c", 0.25, 0.25, 0.1485], ["Au", "2c", 0.25, 0.25, 0.6278]], "relaxed_in": "r²SCAN", "starting_structure": "a calculated one from the Materials Project", "slab": {"atoms": 40, "thickness_A": 17.5, "surface_cell": {"a": 3.49, "b": 12.66, "gamma": 90.0}}}, "values": {"surface_energy_J_per_m2": 2.09, "work_function_eV": 3.62, "tensile_surface_stress_averaged_over_directions_N_per_m": 2.1, "outer_atoms_move_out_from_slab_middle_A": {"Hf": -0.28, "Au": -0.14}}, "ground_state": {"method": "r²SCAN", "program": "dft", "energy_above_hull_meV_per_atom": 0, "magnetic_order": "none"}, "notes_on_the_results": {"notes": ["Another cut of this face gives 2.07 J/m²."]}, "run_times": {"this_property": ["The learned potential PET-OMat, first guess at the structure, which DFT may not use (4 atoms): 8 s on 4 vCPUs (Intel Xeon).", "The learned potential PET-OMat, screening and relaxations of candidate slabs, 3 runs (at most 112 atoms): from 23 s (1 face) to 2.0 min (14 faces) on 16 vCPUs (AMD EPYC), summing to 2.8 min.", "r²SCAN relaxation in a fixed cell (8 atoms, 121 k-points, cell with vacuum, 5 steps): 21 s on 4 vCPUs (AMD EPYC 9R45).", "r²SCAN relaxation in a fixed cell (20 atoms, 55 k-points, cell with vacuum, 6 steps): 50 s on 16 vCPUs (AMD EPYC).", "r²SCAN single point, 3 runs: from 14 s (8 atoms, 256 k-points, cell with vacuum) to 40 s (4 atoms, 2,816 k-points) on 4 vCPUs (Intel Xeon), summing to 73 s.", "r²SCAN single point (20 atoms, 128 k-points, cell with vacuum): 1.7 min on 16 vCPUs (Intel Xeon).", "r²SCAN relaxation in a fixed cell, 3 runs (cell with vacuum): from 86 s (20 atoms, 66 k-points, 5 steps) to 5.3 min (40 atoms, 33 k-points, 6 steps) on 16 vCPUs (Intel Xeon), summing to 10 min.", "r²SCAN single point, 3 runs (cell with vacuum): from 29 s (20 atoms, 144 k-points) to 5.0 min (40 atoms, 64 k-points) on 16 vCPUs, summing to 10 min.", "r²SCAN single point, 3 runs: from 61 s (4 atoms, 2,736 k-points) to 2.7 min (8 atoms, 1,408 k-points) on 4 vCPUs (Intel Xeon), summing to 5.6 min.", "Together these used 7.3 vCPU-hours.", "These runs were for 5 cuts of its faces together."]}}